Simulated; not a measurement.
{"formula": "Y2ZnSe4", "space_group": "Fd-3m", "property": "infrared spectrum", "method": {"name": "r²SCAN+rVV10, from the harmonic vibrations at Γ and the Born charges, with the response to a field in r²SCAN", "program": "dft", "known_error": "In our tests of r²SCAN on 200 measured infrared and Raman lines of 41 crystals, half of the frequencies were within 1.6% and nine in ten within 7%, soft ones worst, but no intensity was compared with a measurement."}, "notes": ["By symmetry, the optical modes are A1g + Eg + 3T2g, seen in Raman spectra alone; 4T1u, seen in infrared spectra alone; and 2A2u + 2Eu + T1g + 2T2u, seen in neither.", "Only a few kinds of bond are examined in naming a mode's motion, so it may also stretch others.", "The lines are at their harmonic, transverse frequencies. Stability away from Γ wasn't calculated. Intensities are areas, averaged over directions and for a mole of the formula as it's written. A relative one has the largest as 100, and is null where symmetry forbids the line. Only the main shares of the kinetic energy are given.", "The remaining notes are on the crystal's structure and ground state.", "A real form can lie above another if it is made at high pressure or temperature. DFT can also misrank two forms, as r²SCAN puts rutile above anatase, and hcp Co above bcc."], "caution": "Some of these results are doubtful; see the notes after them.", "values": {"infrared_active_lines": 4, "strongest_line_cm-1": 155, "its_intensity_km_per_mol": 909, "total_intensity_km_per_mol": 2219, "highest_polar_longitudinal_frequency_cm-1": 252, "lines": [{"frequency_cm-1": 51, "symmetry": "T2u", "relative_intensity": null, "raman_active": false, "kinetic_energy": "Se 51%, Y 49%"}, {"frequency_cm-1": 79, "symmetry": "T1u", "relative_intensity": 7, "raman_active": false, "kinetic_energy": "Se 47%, Zn 33%, Y 21%", "motion": "bends ZnSe₄ groups"}, {"frequency_cm-1": 91, "symmetry": "Eu", "relative_intensity": null, "raman_active": false, "kinetic_energy": "Y 53%, Se 47%"}, {"frequency_cm-1": 109, "symmetry": "T2g", "relative_intensity": null, "raman_active": true, "kinetic_energy": "Zn 68%, Se 32%"}, {"frequency_cm-1": 122, "symmetry": "Eg", "relative_intensity": null, "raman_active": true, "kinetic_energy": "Se 100%", "motion": "bends ZnSe₄ groups"}, {"frequency_cm-1": 122, "symmetry": "T1g", "relative_intensity": null, "raman_active": false, "kinetic_energy": "Se 100%", "motion": "turns ZnSe₄ groups"}, {"frequency_cm-1": 153, "symmetry": "T2g", "relative_intensity": null, "raman_active": true, "kinetic_energy": "Se 92%"}, {"frequency_cm-1": 155, "symmetry": "T1u", "relative_intensity": 100, "raman_active": false, "kinetic_energy": "Y 63%, Se 34%", "motion": "stretches Y–Se"}, {"frequency_cm-1": 159, "symmetry": "T2u", "relative_intensity": null, "raman_active": false, "kinetic_energy": "Y 51%, Se 49%", "motion": "stretches Y–Se"}, {"frequency_cm-1": 169, "symmetry": "T1u", "relative_intensity": 93, "raman_active": false, "kinetic_energy": "Zn 52%, Se 37%", "motion": "stretches Zn–Se antisymmetrically"}, {"frequency_cm-1": 174, "symmetry": "Eu", "relative_intensity": null, "raman_active": false, "kinetic_energy": "Se 53%, Y 47%", "motion": "stretches Y–Se"}, {"frequency_cm-1": 175, "symmetry": "A2u", "relative_intensity": null, "raman_active": false, "kinetic_energy": "Se 72%, Y 28%", "motion": "stretches Zn–Se symmetrically"}, {"frequency_cm-1": 190, "symmetry": "T2g", "relative_intensity": null, "raman_active": true, "kinetic_energy": "Se 75%, Zn 25%", "motion": "stretches Zn–Se antisymmetrically"}, {"frequency_cm-1": 210, "symmetry": "A1g", "relative_intensity": null, "raman_active": true, "kinetic_energy": "Se 100%", "motion": "stretches Zn–Se symmetrically"}, {"frequency_cm-1": 220, "symmetry": "T1u", "relative_intensity": 44, "raman_active": false, "kinetic_energy": "Y 73%, Se 26%", "motion": "stretches Y–Se"}, {"frequency_cm-1": 244, "symmetry": "A2u", "relative_intensity": null, "raman_active": false, "kinetic_energy": "Y 72%, Se 28%", "motion": "stretches Y–Se"}]}, "structure": {"origin_choice": 2, "cell": {"a": 11.412}, "sites": [["Y", "16c", 0, 0, 0], ["Zn", "8b", 0.375, 0.375, 0.375], ["Se", "32e", 0.2492, 0.2492, 0.2492]], "relaxed_in": "r²SCAN+rVV10", "starting_structure": "a calculated one from the Materials Project"}, "ground_state": {"method": "r²SCAN+rVV10", "program": "dft", "energy_above_hull_meV_per_atom": 47, "magnetic_order": "none"}, "notes_on_the_results": {"notes": ["The second strongest line, at 169 cm⁻¹, is 93% as strong as the strongest, so a small error could make them change places.", "The Born charges, as means over directions and each element's atoms, are 3.68 for Y, 2.74 for Zn and −2.52 for Se. A line's dipole needn't follow from the mean Born charges, since their principal values run from −3.25 to −2.16 for Se. A flat surface's strongest phonon polariton, at which the permittivity is −1, lies at 246 cm⁻¹, and most of its motion is that of lines of higher frequency than the one at 155 cm⁻¹.", "The remaining notes are on the crystal's structure and ground state.", "Another structure of this formula, one built by analogy with a form of Y₂ZnS₄, in space group Pnma, lies 24 meV per atom below the crystal.", "At its size, the gap in r²SCAN+rVV10 is typically 20 to 40% too narrow, by our tests, and can be under half the real one."]}, "run_times": {"this_property": ["r²SCAN+rVV10 finite-difference Γ-point phonons with their ground state (14 atoms, 5×5×5 k-mesh): 59 s on 16 vCPUs (AMD EPYC).", "r²SCAN DFPT permittivity and Born charges with their ground state (14 atoms, 5×5×5 k-mesh, 7×7×7 k-mesh for the density and further k-points of its own for the field's response): 88 s on 16 vCPUs (AMD EPYC).", "Together these used 39 vCPU-minutes."]}}